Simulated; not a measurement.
{"formula": "HgCdS2", "space_group": "Pna2_1", "property": "infrared spectrum", "method": {"name": "r²SCAN+rVV10, from the harmonic vibrations at Γ and the Born charges, with the response to a field in r²SCAN", "program": "dft", "known_error": "In our tests of r²SCAN on 200 measured infrared and Raman lines of 41 crystals, half of the frequencies were within 1.6% and nine in ten within 7%, soft ones worst, but no intensity was compared with a measurement."}, "notes": ["By symmetry, the optical modes are 12A2, seen in Raman spectra alone; and 11A1 + 11B1 + 11B2, seen in both Raman and infrared spectra.", "Only a few kinds of bond are examined in naming a mode's motion, so it may also stretch others.", "The lines are at their harmonic, transverse frequencies. Stability away from Γ wasn't calculated. Intensities are areas, averaged over directions and for a mole of the formula as it's written. A relative one has the largest as 100, and is null where symmetry forbids the line. Brackets give the direction of the field that is absorbed. Only the main shares of the kinetic energy are given.", "The values leave out spin–orbit coupling.", "The remaining notes are on the crystal's structure and ground state.", "Without spin–orbit coupling, a narrow gap in r²SCAN+rVV10 of a compound of Sb, Te, Hg or Tl can be too wide as well as too narrow."], "caution": "Some of these results are doubtful; see the notes after them.", "structure": {"cell": {"a": 7.2, "b": 8.304, "c": 6.777}, "sites": [["Hg", "4a", 0.0834, 0.1245, 0], ["Cd", "4a", 0.0838, 0.6245, 0.0002], ["S", "4a", 0.0821, 0.6237, 0.6261], ["S", "4a", 0.0844, 0.1269, 0.6224]], "relaxed_in": "r²SCAN+rVV10", "starting_structure": "a calculated one from the Alexandria database"}, "values": {"infrared_active_lines": 33, "strongest_line_cm-1": 202, "its_intensity_km_per_mol": 438, "total_intensity_km_per_mol": 1307, "highest_polar_longitudinal_frequency_cm-1": 298, "lines": [{"frequency_cm-1": 24, "symmetry": "A1 (∥ c)", "relative_intensity": 0, "raman_active": true, "kinetic_energy": "Hg 85%"}, {"frequency_cm-1": 24, "symmetry": "B1 (∥ a)", "relative_intensity": 0, "raman_active": true, "kinetic_energy": "Hg 72%, Cd 18%"}, {"frequency_cm-1": 25, "symmetry": "A2", "relative_intensity": null, "raman_active": true, "kinetic_energy": "Hg 77%"}, {"frequency_cm-1": 28, "symmetry": "A1 (∥ c)", "relative_intensity": 0, "raman_active": true, "kinetic_energy": "Hg 77%, Cd 16%"}, {"frequency_cm-1": 33, "symmetry": "A2", "relative_intensity": null, "raman_active": true, "kinetic_energy": "Hg 86%"}, {"frequency_cm-1": 36, "symmetry": "B2 (∥ b)", "relative_intensity": 0, "raman_active": true, "kinetic_energy": "Hg 86%"}, {"frequency_cm-1": 41, "symmetry": "B1 (∥ a)", "relative_intensity": 0, "raman_active": true, "kinetic_energy": "Hg 65%, Cd 27%"}, {"frequency_cm-1": 42, "symmetry": "B2 (∥ b)", "relative_intensity": 0, "raman_active": true, "kinetic_energy": "Hg 69%, Cd 24%"}, {"frequency_cm-1": 44, "symmetry": "A2", "relative_intensity": null, "raman_active": true, "kinetic_energy": "Hg 63%, Cd 30%"}, {"frequency_cm-1": 46, "symmetry": "B1 (∥ a)", "relative_intensity": 1, "raman_active": true, "kinetic_energy": "Cd 59%, Hg 31%"}, {"frequency_cm-1": 46, "symmetry": "A1 (∥ c)", "relative_intensity": 0, "raman_active": true, "kinetic_energy": "Cd 71%, Hg 17%"}, {"frequency_cm-1": 54, "symmetry": "A1 (∥ c)", "relative_intensity": 0, "raman_active": true, "kinetic_energy": "Cd 70%, Hg 18%"}, {"frequency_cm-1": 55, "symmetry": "A2", "relative_intensity": null, "raman_active": true, "kinetic_energy": "Cd 85%"}, {"frequency_cm-1": 59, "symmetry": "B2 (∥ b)", "relative_intensity": 0, "raman_active": true, "kinetic_energy": "Cd 71%, Hg 19%"}, {"frequency_cm-1": 98, "symmetry": "A2", "relative_intensity": null, "raman_active": true, "kinetic_energy": "Cd 51%, Hg 43%"}, {"frequency_cm-1": 100, "symmetry": "B1 (∥ a)", "relative_intensity": 0, "raman_active": true, "kinetic_energy": "Cd 52%, Hg 41%"}, {"frequency_cm-1": 114, "symmetry": "A2", "relative_intensity": null, "raman_active": true, "kinetic_energy": "Cd 77%, Hg 16%"}, {"frequency_cm-1": 114, "symmetry": "B2 (∥ b)", "relative_intensity": 1, "raman_active": true, "kinetic_energy": "Cd 62%, Hg 34%"}, {"frequency_cm-1": 114, "symmetry": "A1 (∥ c)", "relative_intensity": 0, "raman_active": true, "kinetic_energy": "Cd 62%, Hg 34%"}, {"frequency_cm-1": 116, "symmetry": "B1 (∥ a)", "relative_intensity": 0, "raman_active": true, "kinetic_energy": "Cd 72%, Hg 23%"}, {"frequency_cm-1": 121, "symmetry": "B2 (∥ b)", "relative_intensity": 0, "raman_active": true, "kinetic_energy": "Cd 69%, Hg 29%"}, {"frequency_cm-1": 202, "symmetry": "A1 (∥ c)", "relative_intensity": 100, "raman_active": true, "kinetic_energy": "S 80%, Cd 15%", "motion": "stretches Hg–S and Cd–S"}, {"frequency_cm-1": 208, "symmetry": "B1 (∥ a)", "relative_intensity": 92, "raman_active": true, "kinetic_energy": "S 82%", "motion": "stretches Hg–S"}, {"frequency_cm-1": 208, "symmetry": "B2 (∥ b)", "relative_intensity": 92, "raman_active": true, "kinetic_energy": "S 80%, Cd 15%", "motion": "stretches Hg–S and Cd–S"}, {"frequency_cm-1": 226, "symmetry": "A1 (∥ c)", "relative_intensity": 0, "raman_active": true, "kinetic_energy": "S 91%", "motion": "stretches Hg–S"}, {"frequency_cm-1": 229, "symmetry": "A2", "relative_intensity": null, "raman_active": true, "kinetic_energy": "S 91%", "motion": "stretches Hg–S"}, {"frequency_cm-1": 235, "symmetry": "B1 (∥ a)", "relative_intensity": 0, "raman_active": true, "kinetic_energy": "S 90%", "motion": "stretches Hg–S"}, {"frequency_cm-1": 237, "symmetry": "A2", "relative_intensity": null, "raman_active": true, "kinetic_energy": "S 91%", "motion": "stretches Hg–S"}, {"frequency_cm-1": 249, "symmetry": "B1 (∥ a)", "relative_intensity": 2, "raman_active": true, "kinetic_energy": "S 88%", "motion": "stretches Cd–S and Hg–S"}, {"frequency_cm-1": 257, "symmetry": "B2 (∥ b)", "relative_intensity": 2, "raman_active": true, "kinetic_energy": "S 90%", "motion": "stretches Cd–S and Hg–S"}, {"frequency_cm-1": 258, "symmetry": "A2", "relative_intensity": null, "raman_active": true, "kinetic_energy": "S 89%", "motion": "stretches Cd–S"}, {"frequency_cm-1": 259, "symmetry": "A1 (∥ c)", "relative_intensity": 0, "raman_active": true, "kinetic_energy": "S 90%", "motion": "stretches Hg–S and Cd–S"}, {"frequency_cm-1": 268, "symmetry": "A1 (∥ c)", "relative_intensity": 0, "raman_active": true, "kinetic_energy": "S 93%", "motion": "stretches Cd–S"}, {"frequency_cm-1": 268, "symmetry": "B2 (∥ b)", "relative_intensity": 0, "raman_active": true, "kinetic_energy": "S 99%", "motion": "stretches Hg–S"}, {"frequency_cm-1": 270, "symmetry": "A2", "relative_intensity": null, "raman_active": true, "kinetic_energy": "S 93%", "motion": "stretches Hg–S and Cd–S"}, {"frequency_cm-1": 273, "symmetry": "B1 (∥ a)", "relative_intensity": 0, "raman_active": true, "kinetic_energy": "S 92%", "motion": "stretches Cd–S"}, {"frequency_cm-1": 275, "symmetry": "A1 (∥ c)", "relative_intensity": 0, "raman_active": true, "kinetic_energy": "S 94%", "motion": "stretches Cd–S"}, {"frequency_cm-1": 278, "symmetry": "B2 (∥ b)", "relative_intensity": 0, "raman_active": true, "kinetic_energy": "S 97%", "motion": "stretches Cd–S"}, {"frequency_cm-1": 282, "symmetry": "B2 (∥ b)", "relative_intensity": 0, "raman_active": true, "kinetic_energy": "S 94%", "motion": "stretches Hg–S and Cd–S"}, {"frequency_cm-1": 286, "symmetry": "A1 (∥ c)", "relative_intensity": 2, "raman_active": true, "kinetic_energy": "S 91%", "motion": "stretches Cd–S"}, {"frequency_cm-1": 286, "symmetry": "A2", "relative_intensity": null, "raman_active": true, "kinetic_energy": "S 95%", "motion": "stretches Cd–S"}, {"frequency_cm-1": 293, "symmetry": "A2", "relative_intensity": null, "raman_active": true, "kinetic_energy": "S 93%", "motion": "stretches Cd–S and Hg–S"}, {"frequency_cm-1": 293, "symmetry": "B1 (∥ a)", "relative_intensity": 2, "raman_active": true, "kinetic_energy": "S 92%", "motion": "stretches Cd–S and Hg–S"}, {"frequency_cm-1": 297, "symmetry": "B1 (∥ a)", "relative_intensity": 0, "raman_active": true, "kinetic_energy": "S 98%", "motion": "stretches Cd–S and Hg–S"}, {"frequency_cm-1": 297, "symmetry": "B2 (∥ b)", "relative_intensity": 0, "raman_active": true, "kinetic_energy": "S 94%", "motion": "stretches Cd–S"}]}, "ground_state": {"method": "r²SCAN+rVV10", "program": "dft", "energy_above_hull_meV_per_atom": 25, "magnetic_order": "none"}, "notes_on_the_results": {"notes": ["The second strongest line, at 208 cm⁻¹, is 92% as strong as the strongest, so a small error could make them change places.", "The Born charges, as means over directions and each element's atoms, are 2.62 for Hg, 2.23 for Cd and −2.43 for S."]}, "run_times": {"this_property": ["r²SCAN+rVV10 finite-difference Γ-point phonons with their ground state (16 atoms, 96 k-points): 4.2 min on 16 vCPUs (AMD EPYC).", "r²SCAN DFPT permittivity and Born charges with their ground state (16 atoms, 96 k-points, further k-points of its own for the field's response): 2.8 min on 16 vCPUs (AMD EPYC).", "Together these used 1.9 vCPU-hours."]}}